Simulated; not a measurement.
{"formula": "C16H13BF2O3", "space_group": "P-1", "property": "effective masses", "method": {"name": "r²SCAN+rVV10 without spin–orbit coupling or phonons, as the bare bands' conductivity masses, averaged over each edge's carriers at 300 K", "program": "The DFT code and BoltzTraP2 26.3.1"}, "notes": ["A carrier's mass is the harmonic mean over directions.", "The distance to the next band is the least at one k-point, among the states within 0.1 eV of the edge.", "Values are capped at 50 mₑ. A heavier mass is only rough, and the interpolation's noise can make it far too light.", "Coordinates of k are in the reciprocal axes of the conventional cell."], "caution": "The crystal's structure or ground state is in some doubt; see the notes after the results.", "structure": {"cell": {"a": 7.498, "b": 8.806, "c": 10.733, "alpha": 74.32, "beta": 80.76, "gamma": 70.6}, "sites": [["C", "2i", 0.0141, 0.2377, 0.3842], ["C", "2i", 0.0229, 0.5197, 0.1929], ["C", "2i", 0.0878, 0.465, 0.6932], ["C", "2i", 0.0945, 0.6062, 0.5945], ["C", "2i", 0.1241, 0.2205, 0.2698], ["C", "2i", 0.1281, 0.3624, 0.1726], ["C", "2i", 0.1973, 0.9846, 0.7869], ["C", "2i", 0.2124, 0.5958, 0.4744], ["C", "2i", 0.235, 0.8318, 0.8753], ["C", "2i", 0.2756, 0.9954, 0.6594], ["C", "2i", 0.3173, 0.2015, 0.0262], ["C", "2i", 0.3377, 0.4485, 0.4482], ["C", "2i", 0.3524, 0.6905, 0.8371], ["C", "2i", 0.3938, 0.8555, 0.6204], ["C", "2i", 0.4399, 0.4485, 0.3285], ["C", "2i", 0.4348, 0.7014, 0.7095], ["H", "2i", 0.0082, 0.1285, 0.4588], ["H", "2i", 0.0294, 0.6272, 0.1162], ["H", "2i", 0.1036, 0.0943, 0.8165], ["H", "2i", 0.171, 0.3425, 0.6811], ["H", "2i", 0.1757, 0.8234, 0.9749], ["H", "2i", 0.2039, 0.0983, 0.2557], ["H", "2i", 0.2136, 0.1362, 0.0342], ["H", "2i", 0.2425, 0.1136, 0.5895], ["H", "2i", 0.3545, 0.3347, 0.5212], ["H", "2i", 0.3811, 0.5714, 0.9056], ["H", "2i", 0.3779, 0.2283, 0.9267], ["H", "2i", 0.4289, 0.1257, 0.0908], ["H", "2i", 0.4499, 0.8662, 0.52], ["B", "2i", 0.3304, 0.7492, 0.2716], ["O", "2i", 0.1956, 0.7358, 0.3879], ["O", "2i", 0.2269, 0.3595, 0.0571], ["O", "2i", 0.4272, 0.5866, 0.2405], ["F", "2i", 0.232, 0.8539, 0.1674], ["F", "2i", 0.4659, 0.8123, 0.2955]], "relaxed_in": "r²SCAN+rVV10", "starting_structure": "a measured one from the Crystallography Open Database"}, "values": {"electron_mass_mₑ": 5.8, "electron_masses_by_direction_mₑ": {"along a": 2.1, "at 14° from [1−1−1]": 30, "at 23° from [01−1]": "over 50"}, "electron_density_of_states_mass_mₑ": 6.6, "effective_density_of_conduction_states_at_300_K_per_cm3": 4.3e+20, "conduction_bottom_at": "zone-boundary point k = (0, 0.5, 0.5)", "distance_to_the_next_conduction_band_eV": 0.39, "hole_mass_mₑ": 6.7, "hole_masses_by_direction_mₑ": {"at 23° from the normal to the bc plane": 3.1, "at 17° from [101]": 8.8, "at 12° from the normal to the ac plane": "over 50"}, "hole_density_of_states_mass_mₑ": 7.1, "effective_density_of_valence_states_at_300_K_per_cm3": 4.8e+20, "valence_top_at": "zone-boundary point k = (0.5, 0.5, 0)", "distance_to_the_next_valence_band_eV": 0.2}, "ground_state": {"method": "r²SCAN+rVV10", "program": "dft", "energy_above_hull_meV_per_atom": 177, "magnetic_order": "none"}, "notes_on_the_results": {"notes": ["Electrons, whose edge lies at the zone-boundary point k = (0, 0.5, 0.5): 2.07 mₑ along a, 29.7 at 14° from [1−1−1] and 190 at 23° from [01−1], with a harmonic mean of 5.75. Their density-of-states mass, with all bands and valleys, is 6.60 mₑ. At the edge's own wavevector, the next band lies 0.58 eV higher. Among the states within 0.1 eV of the edge, that vertical distance falls to about 0.39 eV.", "Holes, whose edge lies at the zone-boundary point k = (0.5, 0.5, 0): 3.09 mₑ at 23° from the normal to the bc plane, 8.76 at 17° from [101] and 80 at 12° from the normal to the ac plane, with a harmonic mean of 6.67. Their density-of-states mass, with all bands and valleys, is 7.12 mₑ. At the edge's own wavevector, the next band lies 0.41 eV lower. Among the states within 0.1 eV of the edge, that vertical distance falls to about 0.20 eV.", "The remaining notes are on the crystal's structure and ground state.", "Its volume ends 10% smaller and its cell's a ends 7% shorter than in the measured structure from which it began. The calculation leaves out thermal and zero-point expansion.", "In our tests on crystals of molecules, so narrow a gap in r²SCAN+rVV10 was typically 25 to 40% narrower than HSE06's, which may itself be too narrow."], "on_the_method": {"known_error": "We have no test on crystals of molecules or on bands as narrow as its electrons' and holes', whose masses depend strongly on the functional, and whose real carriers often hop as small polarons."}}, "run_times": {"this_property": ["r²SCAN+rVV10 single point with band energies, 5 runs (70 atoms, 18 k-points): from 19 s (bands at 46 k-points) to 1.8 min (bands at 320 k-points) on 16 vCPUs, summing to 5.8 min.", "BoltzTraP2, band interpolation and Boltzmann transport (70 atoms, 4 bands, 348 irreducible k-points): 3 s on 4 vCPUs (AMD EPYC).", "Together these used 93 vCPU-minutes."]}}